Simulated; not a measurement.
{"formula": "Ti4Fe3Ni", "space_group": "Pmmm", "property": "magnetic ground state among collinear orders", "method": {"name": "r²SCAN", "program": "dft", "known_error": "On metals of V to Ni other than oxides and halides in our tests, it told rightly whether a magnet has a net moment or is an antiferromagnet in 82 of 96, made strong magnets' net moments 14% too large on average, and gave moments to 13 of 22 that have no magnetic order. Its competing phases and elements may have used any of our builds. Put on one zero, their energies agreed within 0.13 meV per atom in nine of ten, but about one magnetic run in fifty ended in another state."}, "notes": ["The moments are spins alone, and a site's is that within a sphere whose radius is about 0.4 of its atom's shortest bond.", "A label such as Ti1 counts that element's sites, in the structure's order.", "The polarisation is averaged over about 0.1 eV.", "Moments that are too large can reverse the polarisation's sign, as they do in iron.", "r²SCAN puts the magnetic metals Cr, Fe and Co too low in energy beside many of their compounds, so one that has been made can seem unstable, most of all where that element is among its competing phases.", "In our tests r²SCAN made most magnetic metals' net moments too large, a few by over half. A weak moment can be several times too large, and even a large one may not be real."], "caution": "Some of these results are doubtful; see the notes after them.", "structure": {"cell": {"a": 2.996, "b": 4.214, "c": 8.4}, "sites": [["Ti", "1a", 0, 0, 0], ["Ti", "1c", 0, 0, 0.5], ["Ti", "2r", 0, 0.5, 0.2445], ["Fe", "1f", 0.5, 0.5, 0], ["Fe", "2s", 0.5, 0, 0.2539], ["Ni", "1h", 0.5, 0.5, 0.5]], "relaxed_in": "r²SCAN", "starting_structure": "a calculated one from the Alexandria database"}, "values": {"magnetic_order": "ferrimagnetic", "kind_of_order_is_decided_in_this_method": true, "net_moment_μB_per_formula_unit": 1.45, "magnetisation_T": 0.16, "site_moments_μB": {"Ti1": -0.68, "Ti2": -0.38, "Ti3": -0.55, "Fe1": 1.47, "Fe2": 1.48, "Ni": 0.44}, "spin_polarisation_at_fermi_level_percent": 26, "list_of_orders": [{"order": "the ground state's order (spins opposed in all of the Fe1–Ti3 pairs at 2.54 Å, all of the Fe1–Ti1 pairs at 2.59 Å, all of the Ni–Ti3 pairs at 2.62 Å, none of the Fe1–Fe1 pairs at 3.00 Å, none of the Fe2–Fe2 pairs at 3.00 Å and none of the Ni–Ni pairs at 3.00 Å)", "energy_meV_per_magnetic_atom": 0}, {"order": "spins opposed in all of the Fe1–Ti3 pairs at 2.54 Å, all of the Fe1–Ti1 pairs at 2.59 Å, none of the Fe1–Fe1 pairs at 3.00 Å and none of the Fe2–Fe2 pairs at 3.00 Å (no moment on Ni)", "energy_meV_per_magnetic_atom": 37}, {"order": "spins opposed in all of the Fe1–Fe1 pairs at 3.00 Å, all of the Fe2–Fe2 pairs at 3.00 Å and all of the Ni–Ni pairs at 3.00 Å (no moment on Ti, 1.0 μB on Fe and 0.6 μB on Ni)", "energy_meV_per_magnetic_atom": 39}]}, "ground_state": {"method": "r²SCAN", "program": "dft", "energy_above_hull_meV_per_atom": 17}, "notes_on_the_results": {"notes": ["By their coarse meshes of k-points, the list's energies can be several meV off.", "This is the lowest state found from 54 collinear starts. The list's distances and energies, per Fe, are from rougher runs with fewer k-points, on the structure relaxed from parallel spins. Some spins of a parallel start turned over by themselves, so there is no relaxed parallel state to compare with. The list leaves out further states, from +67 up."]}}